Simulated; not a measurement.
{"formula": "Sc2HfRh", "space_group": "Cmcm", "property": "electric field gradients and quadrupole couplings", "method": {"name": "r²SCAN", "program": "dft", "known_error": "In our tests on 74 crystals, 83 quadrupole couplings of various elements lay typically 10% from the measured ones, and within 25% four times in five, though small ones can be far off."}, "notes": ["The gradients are for atoms at rest. Vzz is the tensor's principal value of largest size. A coupling is the size of eQVzz/h, for the isotope's tabulated quadrupole moment Q (Stone, IAEA, INDC(NDS)-0833, 2021).", "Spin–orbit coupling is left out, which can move the gradients at and beside Hf. In our tests it moved some heavy elements' by next to nothing, and Bi's in Bi₂Se₃ by over half."], "caution": "Some of these results are doubtful; see the notes after them.", "values": {"sites": {"Sc": {"Vzz_1e21_V_per_m2": -2.27, "asymmetry": 0.23, "Vzz_axis": "at 45° to its shortest bond (to Rh)", "isotope": "45Sc", "quadrupole_coupling_size_MHz": 12.1, "highest_NQR_line_MHz": 2.58}, "Hf": {"Vzz_1e21_V_per_m2": -18.5, "asymmetry": 0.83, "isotope": "177Hf", "quadrupole_coupling_size_MHz": 1504, "highest_NQR_line_MHz": 298}, "Rh": {"Vzz_1e21_V_per_m2": 11.1, "asymmetry": 0.19}}}, "structure": {"cell": {"a": 3.353, "b": 11.159, "c": 8.887}, "sites": [["Sc", "8f", 0, 0.1325, 0.0646], ["Hf", "4c", 0, 0.4346, 0.25], ["Rh", "4c", 0, 0.7509, 0.25]], "relaxed_in": "r²SCAN", "starting_structure": "a calculated one from the Alexandria database"}, "ground_state": {"method": "r²SCAN", "program": "dft", "energy_above_hull_meV_per_atom": 73, "magnetic_order": "none"}, "notes_on_the_results": {"notes": ["At Hf and Rh, a coarser mesh of k-points may change the gradient by up to a quarter, or by 0.04 × 10²¹ V/m² where it is small.", "Where the asymmetry is near 1, Vzz's sign and axis say little."]}, "run_times": {"this_property": ["r²SCAN single point with electric field gradients, 2 runs (8 atoms): 10 s (1,176 k-points) and 25 s (2,304 k-points) on 16 vCPUs (AMD EPYC)."]}}